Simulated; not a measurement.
{"formula": "Ag2ZnSiTe4", "space_group": "I-4", "property": "lattice thermal conductivity", "of": {"temperature_K": 300}, "method": {"name": "the phonons' Boltzmann equation with three-phonon, four-phonon and isotope scattering, and wave-like tunnelling between branches, on forces from r²SCAN+rVV10", "program": "The DFT code, phono3py 4.13 and FourPhonon 1.3, with our own scripts for the force constants", "known_error": "In our test of r²SCAN near 300 K on 44 crystals that are bonded in three dimensions, it lay typically 13% above single crystals' measured values and 50% above polycrystals', and one in ten was off by a factor of 2."}, "notes": ["The crystal is taken as perfectly ordered, and any mixing of its elements on one kind of site, as in a solid solution, would usually lower the conductivity, and greatly if their masses differ widely.", "The conductivity is a mean over directions, for the perfect lattice as it is at 0 K, whether or not that survives to this temperature.", "The force constants were fitted to the forces in 178 randomly displaced supercells, with Born charges found by perturbation theory with r²SCAN.", "The strongest bonds set the cubic forces' share, which says little of a loosely held atom.", "The carriers' medians are weighted by the heat that each mode carries, and that of the free path needn't be the product of the other two. These medians follow whichever modes still carry the heat, so more scattering can raise them.", "Branches are counted from the lowest at each wavevector.", "The phonons' mesh has 1,210 wavevectors, and a listed mode's share of the heat is that of all its equivalent wavevectors together. The modes nearest Γ also stand for the longer waves that the mesh misses, so their shares, and those of the lowest frequencies, depend on the mesh. The four-phonon rates are sampled at random, so the lifetime and share of a mode that is scattered mostly that way can be far off.", "Tunnelling between branches is in the conductivity, and is left out of the shares of the heat and of the medians.", "The grains' walls are taken to scatter every phonon. The values by axis within one grain have the bulk crystal's tunnelling.", "An element's sites are numbered in the order in which the structure lists them.", "Wavevectors q are in the reciprocal axes of the conventional cell.", "The values leave out spin–orbit coupling.", "The remaining notes are on the crystal's structure and ground state.", "r²SCAN+rVV10 puts Cu's and Ag's filled d levels too high, so such a compound's gap is typically 0.6 to 1.1 eV too narrow, and can close.", "With spin–orbit coupling a gap in r²SCAN+rVV10 is usually too narrow, so it needn't be nearer the real one than the gap without."], "values": {"conductivity_W_per_m_K": 1.1, "conductivity_by_axis_W_per_m_K": {"a": 1.1, "b": 1.1, "c": 1.0}, "isotopically_pure_conductivity_W_per_m_K": 1.1, "conductivity_in_100_nm_grains_W_per_m_K": 0.74, "conductivity_by_axis_within_one_100_nm_grain_W_per_m_K": {"a": 0.79, "b": 0.79, "c": 0.65}, "frequency_below_which_heat_is_carried_in_100_nm_grains_cm-1": {"50%": 32, "90%": 88}, "percent_of_heat_by_the_lowest_three_branches_in_100_nm_grains": 52, "lattice_thermal_diffusivity_mm2_per_s": 0.79, "isochoric_heat_capacity_MJ_per_m3_K": 1.35, "heat_carriers": {"median_free_path_nm": 36, "median_speed_km_per_s": 1.5, "median_lifetime_ps": 22, "percent_of_heat_capacity_that_carries_half_the_heat": 0.58}, "frequency_below_which_heat_is_carried_cm-1": {"50%": 21, "90%": 80}, "percent_of_heat_by_frequency_cm-1": {"0 to 10": 15, "10 to 20": 34, "20 to 30": 13, "30 to 40": 13, "40 to 50": 7, "50 to 60": 3, "60 to 70": 3, "70 to 80": 2, "80 to 90": 4, "90 to 100": 2, "over 100": 4}, "percent_of_heat_by_branch": {"1": 31, "2": 23, "3": 11, "4": 3, "5": 13, "6": 4, "7 to 24": 15}, "modes_that_carry_the_most_heat": [{"branch": 3, "at": "q = (0, 0, 1/5)", "equivalent_wavevectors": 2, "frequency_cm-1": 18, "speed_km_per_s": 3.1, "lifetime_ps": 81, "percent_of_heat": 4.9}, {"branch": 2, "at": "q = (1/11, 0, 0)", "equivalent_wavevectors": 4, "frequency_cm-1": 10, "speed_km_per_s": 1.9, "lifetime_ps": 130, "percent_of_heat": 4.8}, {"branch": 1, "at": "q = (1/11, 0, 1/5)", "equivalent_wavevectors": 8, "frequency_cm-1": 9, "speed_km_per_s": 1.3, "lifetime_ps": 140, "percent_of_heat": 4.5}, {"branch": 2, "at": "q = (1/11, 0, 1/5)", "equivalent_wavevectors": 8, "frequency_cm-1": 15, "speed_km_per_s": 1.8, "lifetime_ps": 47, "percent_of_heat": 3.0}, {"branch": 1, "at": "q = (1/11, 0, 0)", "equivalent_wavevectors": 4, "frequency_cm-1": 9, "speed_km_per_s": 1.8, "lifetime_ps": 89, "percent_of_heat": 2.9}, {"branch": 3, "at": "q = (1/11, 0, 0)", "equivalent_wavevectors": 4, "frequency_cm-1": 16, "speed_km_per_s": 3.4, "lifetime_ps": 23, "percent_of_heat": 2.7}, {"branch": 1, "at": "q = (1/11, 1/11, 0)", "equivalent_wavevectors": 4, "frequency_cm-1": 10, "speed_km_per_s": 1.4, "lifetime_ps": 160, "percent_of_heat": 2.6}, {"branch": 1, "at": "q = (1/11, 1/11, 1/5)", "equivalent_wavevectors": 8, "frequency_cm-1": 12, "speed_km_per_s": 1.3, "lifetime_ps": 81, "percent_of_heat": 2.5}], "heat_capacity_weighted_anharmonic_linewidth_percent_of_frequency": 3.8, "cubic_forces_at_classical_thermal_displacements_percent_of_harmonic": 23, "four_phonon_percent_of_heat_carrying_phonons_scattering": 26, "tunnelling_percent_of_conductivity": 9}, "structure": {"cell": {"a": 6.303, "c": 11.816}, "sites": [["Ag", "2a", 0, 0, 0], ["Ag", "2c", 0, 0.5, 0.25], ["Zn", "2b", 0, 0, 0.5], ["Si", "2d", 0, 0.5, 0.75], ["Te", "8g", 0.2243, 0.2593, 0.6269]], "relaxed_in": "r²SCAN+rVV10", "starting_structure": "a calculated one, made by putting other elements into a structure from the Materials Project or the Crystallography Open Database and relaxing it with the learned potential PET-OMat"}, "ground_state": {"method": "r²SCAN+rVV10", "program": "dft", "energy_above_hull_meV_per_atom": 1, "magnetic_order": "none"}, "notes_on_the_results": {"notes": ["The conductivity would be 46% higher without four-phonon scattering, and 1% lower in the relaxation-time approximation.", "Our own correction for the longest sound waves, which phono3py's mesh samples poorly, gives 13% of the conductivity.", "Tunnelling isn't calculated again for the mean values without four-phonon scattering, with one isotope of each element and in grains, but is held at 0.09 W/(m K).", "By the fitted force constants, the lowest optical mode at Γ is 25 cm⁻¹, moving the atoms mostly perpendicular to c, with 52% of its kinetic energy on Ag (30% on Ag2 and 22% on Ag1) and 43% on Te; and the lowest mode of the waves that double the cell, at the zone-boundary point q = (0, 0, 1), is 26 cm⁻¹, with 56% of its kinetic energy on Ag (34% on Ag2 and 22% on Ag1) and 44% on Te. Under 40 cm⁻¹ the fit can be off by tens of cm⁻¹, and can hide a weak instability.", "A separate calculation of its harmonic spectrum, by frozen waves, found no imaginary mode at its own wavevectors."]}, "run_times": {"this_property": ["Drawing of randomly displaced supercells: 1 s on 4 vCPUs (Intel Xeon).", "r²SCAN+rVV10 single point, 162 runs: from 9 s (24 atoms, 12 k-points) to 28 s (40 atoms, 16 k-points) on 16 vCPUs (AMD EPYC), summing to 34 min.", "r²SCAN+rVV10 single point, 20 runs (24 atoms, 9 k-points): 18 to 28 s each on 4 vCPUs (AMD EPYC), summing to 8.2 min.", "r²SCAN DFPT permittivity and Born charges with their ground state (8 atoms, 5×5×5 k-mesh, 7×7×7 k-mesh for the density and further k-points of its own for the field's response): 6.0 min on 4 vCPUs (Intel Xeon Platinum 8488C).", "phono3py and FourPhonon, phonon Boltzmann transport with three-phonon scattering and randomly sampled four-phonon processes, after a fit of force constants to given forces (8 atoms, 1,210 three-phonon q-points): 3.2 min on 16 vCPUs (AMD EPYC).", "Together these used 11 vCPU-hours."]}}